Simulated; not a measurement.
{"formula": "PtH2Br4", "space_group": "P-1", "property": "refractive index and optical absorption", "method": {"name": "r²SCAN+rVV10 by independent particles, moved to HSE06's gap, without excitons, local fields, phonons or spin–orbit coupling", "program": "dft", "known_error": "In our tests on 54 crystals with direct gaps over 1.2 eV, it missed the refractive index measured below the gap by 3% on average, while Abbe numbers were about a quarter too high, and absorption near the edge was often only half the measured."}, "notes": ["Local fields would lower the index and the absorption most for light polarised perpendicular to its chains. If p, d or f levels of Pt form a band edge, spin–orbit coupling mixes them, which can brighten a weak or forbidden transition, though not one that parity forbids, and can shrink the spread between polarisations.", "The onsets share the error of HSE06's gap. In our tests on nine compounds of Pd, Pt or Ir without moments, none an oxide, fluoride or chloride, HSE06 missed the measured gap by 0.3 eV on average, either way.", "Coordinates of k are in the reciprocal axes of the conventional cell.", "The remaining notes are on the crystal's structure and ground state.", "In our tests on compounds of Rh, Ir, Pd, Pt or Au with oxygen or a halogen, the gap in r²SCAN+rVV10 was typically 30 to 50% narrower than HSE06's, which may itself be too wide.", "With spin–orbit coupling a gap in r²SCAN+rVV10 is usually too narrow, so it needn't be nearer the real one than the gap without."], "caution": "Some of these results are doubtful; see the notes after them.", "values": {"refractive_index_at_long_wavelengths": 2.09, "electronic_permittivity": 4.37, "refractive_index_at_589_nm": 2.17, "refractive_index_at_589_nm_by_polarisation": {"at 5° from a": 2.02, "nearly perpendicular to the ab plane": 2.13, "at 6° from b": 2.35}, "birefringence_at_long_wavelengths": 0.301, "birefringence_at_589_nm": 0.336, "abbe_number": 17, "onset_of_direct_absorption_at_1_per_μm_eV": 3.22, "onset_above_band_gap_eV": 0.46, "onset_of_direct_absorption_at_10_per_μm_eV": 4.53, "direct_absorption_at_589_nm_per_μm": 0, "efficiency_of_an_ideal_solar_cell_0.5_μm_thick_by_direct_absorption_percent": 2.9}, "structure": {"cell": {"a": 4.242, "b": 5.67, "c": 7.76, "alpha": 61.88, "beta": 82.21, "gamma": 90.08}, "sites": [["Pt", "1a", 0, 0, 0], ["H", "2i", 0.0139, 0.3438, 0.2384], ["Br", "2i", 0.2095, 0.9447, 0.7141], ["Br", "2i", 0.2471, 0.5992, 0.2148]], "relaxed_in": "r²SCAN+rVV10", "starting_structure": "a calculated one from the Alexandria database"}, "ground_state": {"method": "r²SCAN+rVV10", "program": "dft", "energy_above_hull_meV_per_atom": 65, "magnetic_order": "none"}, "notes_on_the_results": {"notes": ["Every transition is moved up by 1.07 eV, which makes the least direct gap 2.91 eV, as in HSE06. The band gap in HSE06 is 2.76 eV, and without phonons nothing is absorbed between the two.", "The transition across r²SCAN+rVV10's least direct gap, at the zone-boundary point k = (0, 0.5, 0), is forbidden or nearly so: its Kane energy 2|p|²/m is under 0.01 eV. The first transition at that point whose mean Kane energy is 1 eV or more lies 1.62 eV higher.", "Direct absorption that is under 1 per μm, but can still matter in a thick piece, begins at the least direct gap of 2.91 eV.", "Some polarisation reaches 1 per μm at 3.12 eV, and at 3.30 eV all of them do, a spread of 0.18 eV. The first polarisation lies at 38° from c and the last at 18° from a, 82° apart.", "Up to 10 eV, the mean ε₂, smoothed by 0.1 eV, has peaks of 4.1 at 5.0 eV, 6.5 at 6.4 eV, 5.0 at 7.7 eV and 5.1 at 9.7 eV.", "Sunlight (AM1.5G) offers 3.5 mA/cm² above the band gap of 2.76 eV, of which a film 500 nm thick on a mirror, with no reflection at its front, absorbs 1.3 by direct transitions. With only the radiative loss of a perfect absorber with that gap, a film's efficiency would be 2.9%.", "Spin–orbit coupling, which is left out, narrows the least direct gap by 0.10 eV, and may move the onsets by as much.", "The remaining notes are on the crystal's structure and ground state.", "The crystal's relaxation moved far from the starting structure."]}, "run_times": {"this_property": ["HSE06 single point with band energies (7 atoms, 72 k-points, bands at 4 k-points): 16 s on 16 vCPUs (Intel Xeon).", "r²SCAN+rVV10 single point with independent-particle optics (7 atoms, 112 k-points, 60 bands, k·p interpolation between the k-points): 28 s on 4 vCPUs (AMD EPYC).", "r²SCAN+rVV10 single point with independent-particle optics (7 atoms, 112 k-points, 1 k-point for the optics, 18 empty bands): 12 s on 4 vCPUs (AMD EPYC).", "Together these used 6.9 vCPU-minutes."]}}